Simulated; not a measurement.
{"material": "amorphous Si₀.₇Zr₀.₃O₂ on Ge", "family": "amorphous insulators on silicon, germanium and other cubic channels", "design": {"channel": "Ge", "host": "Si", "guest": "Zr", "share": 0.3, "nitrogen": 0}, "what": "one periodic stack of amorphous Si₀.₇Zr₀.₃O₂ and Ge(001), with two interfaces", "formula": "Zr13Ge88O104Si31", "method": "A stack is periodic, with two abrupt interfaces on Ge(001), and has no native oxide, interlayer, hydrogen or fixed charge. The insulator has just enough extra anions to take the electrons of the faces' cut bonds. The insulator was melted and quenched between the faces by the learned potential PET-MAD, with every mass set to 25 u, under restraints that keep the channel whole, its back bonds free of anions, the anions apart and the film unpolarised. Then r²SCAN relaxed it for up to about eight steps at one k-point, with the channel's inner planes held, and lined up the two sides by the potentials at their atoms. The insulator's edges are medians over 6 cells of the glass alone, which PET-MAD quenched and r²SCAN relaxed. They are from PBE0 with 1/ε∞ of exact exchange, in one snapshot of PET-MAD's zero-point and 300 K vibrations. The channel's edges are HSE06's at r²SCAN's lattice, with the valence edge raised as spin–orbit coupling raises r²SCAN's. The code is our DFT code, but for the channel's lattice and spin–orbit shift and the glass's ε∞, which are VASP's.", "check_against_measurements": {"summary": "This method failed its check, against internal photoemission from one group on 12 channels and photoemission from seven groups on silicon. Between channels, a change in the insulator's conduction edge over the channel's valence edge was 0.68 eV off (root mean square), where 0.5 was allowed and predicting no change gives 0.70. A change of insulator was 0.69 eV off for electrons, against 0.64, and 0.87 for holes, against 0.92. Without silica, both were about twice as far off as predicting no change. Against internal photoemission, the conduction edges of insulators other than silica lay 0.5 eV too low on silicon, on average, and 0.5 eV too high on germanium. Barriers for holes were 0.7 eV too high on average, and Al₂O₃'s and HfO₂'s on silicon 0.9 to 2.3 eV too high. Nine of the alloy channels weren't compared, SiGe among them. The channel's gap, which the barrier for electrons subtracts, is unchecked, as are the density, the permittivity and the bonds.", "properties": {}}, "caveats": ["The potential feels no long-range field, and it sets where the ions near the interface end up, and so the interface's dipole. Melting eight pairs again in r²SCAN moved their mean barriers by up to 0.7 eV, and the standard errors leave that out.", "A stack has a gap if r²SCAN gives it over 0.3 eV at its one k-point. The others are averaged in, and the mean is unsound if they are the majority.", "By our own rule, a cell is partly crystallised if its cations' strongest Bragg peak is over half a perfect crystal's. Glassy ones have 0.15 to 0.4 of it, and some lie between.", "The hybrid's gaps of these glasses can miss those of real films by about 2 eV either way. Silica's is 9.9 eV against a measured 8.9 (Afanas'ev and Stesmans, 2000)."], "this_stack": {"electron_barrier_ev": 4.25, "hole_barrier_ev": 3.322, "r2scan_gap_at_one_k_point_ev": 0.038}, "mean_of_all_stacks": {"electron_barrier_ev": 3.695, "hole_barrier_ev": 3.878, "percent_with_a_gap": 90.0}, "partly_crystallised": false, "strongest_bragg_peak_of_the_cations": 0.139, "mean_atom_of_the_channel_faces": {"bonds_to_insulator_anions": 1.938, "bonds_to_insulator_cations": 0.0, "bonds_along_the_face": 0.125, "share_with_under_four_bonds": 0.0}, "largest_force_left_ev_angstrom": 0.19, "quench_ps": 13.8, "structure_from_learned_potential": {"lattice_angstrom": [[11.361, 0.0, 0.0], [0.0, 11.361, 0.0], [0.0, 0.0, 33.351]], "sites_fractional": [["Ge", 0.0021, 0.9987, 0.4307], ["Ge", 0.2766, 0.269, 0.4285], ["Ge", 0.0163, 0.4971, 0.4322], ["Ge", 0.2793, 0.8139, 0.4254], ["Ge", 0.498, 0.0128, 0.4199], ["Ge", 0.7008, 0.2283, 0.4302], ["Ge", 0.4786, 0.4886, 0.4177], ["Ge", 0.7792, 0.7928, 0.4242], ["Ge", 0.1311, 0.3753, 0.3861], ["Ge", 0.3752, 0.1383, 0.38], ["Ge", 0.1285, 0.8948, 0.3811], ["Ge", 0.3691, 0.6442, 0.3847], ["Ge", 0.6239, 0.3736, 0.3813], ["Ge", 0.8735, 0.1365, 0.3911], ["Ge", 0.6281, 0.8827, 0.3821], ["Ge", 0.8842, 0.6293, 0.3886], ["Ge", 0.9992, 0.2535, 0.3441], ["Ge", 0.2544, 0.0096, 0.3389], ["Ge", 0.005, 0.7521, 0.3425], ["Ge", 0.2497, 0.5063, 0.3425], ["Ge", 0.503, 0.2542, 0.3382], ["Ge", 0.7574, 0.0092, 0.3425], ["Ge", 0.5033, 0.7534, 0.3412], ["Ge", 0.7565, 0.5052, 0.3433], ["Ge", 0.125, 0.125, 0.2981], ["Ge", 0.375, 0.375, 0.2981], ["Ge", 0.125, 0.625, 0.2981], ["Ge", 0.375, 0.875, 0.2981], ["Ge", 0.625, 0.125, 0.2981], ["Ge", 0.875, 0.375, 0.2981], ["Ge", 0.625, 0.625, 0.2981], ["Ge", 0.875, 0.875, 0.2981], ["Ge", 0.0, 0.0, 0.2555], ["Ge", 0.25, 0.25, 0.2555], ["Ge", 0.0, 0.5, 0.2555], ["Ge", 0.25, 0.75, 0.2555], ["Ge", 0.5, 0.0, 0.2555], ["Ge", 0.75, 0.25, 0.2555], ["Ge", 0.5, 0.5, 0.2555], ["Ge", 0.75, 0.75, 0.2555], ["Ge", 0.125, 0.375, 0.2129], ["Ge", 0.375, 0.125, 0.2129], ["Ge", 0.125, 0.875, 0.2129], ["Ge", 0.375, 0.625, 0.2129], ["Ge", 0.625, 0.375, 0.2129], ["Ge", 0.875, 0.125, 0.2129], ["Ge", 0.625, 0.875, 0.2129], ["Ge", 0.875, 0.625, 0.2129], ["Ge", 0.0, 0.25, 0.1703], ["Ge", 0.25, 0.0, 0.1703], ["Ge", 0.0, 0.75, 0.1703], ["Ge", 0.25, 0.5, 0.1703], ["Ge", 0.5, 0.25, 0.1703], ["Ge", 0.75, 0.0, 0.1703], ["Ge", 0.5, 0.75, 0.1703], ["Ge", 0.75, 0.5, 0.1703], ["Ge", 0.125, 0.125, 0.1277], ["Ge", 0.375, 0.375, 0.1277], ["Ge", 0.125, 0.625, 0.1277], ["Ge", 0.375, 0.875, 0.1277], ["Ge", 0.625, 0.125, 0.1277], ["Ge", 0.875, 0.375, 0.1277], ["Ge", 0.625, 0.625, 0.1277], ["Ge", 0.875, 0.875, 0.1277], ["Ge", 0.0017, 0.9939, 0.084], ["Ge", 0.2542, 0.2485, 0.0883], ["Ge", 0.9994, 0.5029, 0.0852], ["Ge", 0.2576, 0.7453, 0.0819], ["Ge", 0.5038, 0.9927, 0.0824], ["Ge", 0.7672, 0.2359, 0.0862], ["Ge", 0.5082, 0.4923, 0.0875], ["Ge", 0.7461, 0.7568, 0.0847], ["Ge", 0.1206, 0.3624, 0.048], ["Ge", 0.3799, 0.1318, 0.0446], ["Ge", 0.1326, 0.8794, 0.0393], ["Ge", 0.3953, 0.614, 0.0428], ["Ge", 0.646, 0.3706, 0.0507], ["Ge", 0.8705, 0.1032, 0.0375], ["Ge", 0.6366, 0.8786, 0.0348], ["Ge", 0.8824, 0.6421, 0.0447], ["Ge", 0.0389, 0.2048, 0.0045], ["Ge", 0.2132, 0.0577, 0.0052], ["Ge", 0.9797, 0.7839, 0.9961], ["Ge", 0.2569, 0.4799, 0.0096], ["Ge", 0.5385, 0.2393, 0.0078], ["Ge", 0.726, 0.0229, 0.9758], ["Ge", 0.5425, 0.7055, 0.9961], ["Ge", 0.7574, 0.5062, 0.0091], ["O", 0.5845, 0.789, 0.8849], ["O", 0.2414, 0.874, 0.7118], ["Si", 0.6779, 0.0279, 0.6411], ["Si", 0.316, 0.3773, 0.631], ["Si", 0.2767, 0.7625, 0.5457], ["O", 0.0202, 0.8516, 0.6954], ["O", 0.8143, 0.8661, 0.7272], ["Si", 0.6785, 0.5304, 0.6591], ["O", 0.3754, 0.0601, 0.7093], ["Si", 0.2404, 0.0186, 0.7151], ["O", 0.0312, 0.0067, 0.9096], ["O", 0.606, 0.0236, 0.7668], ["O", 0.3829, 0.3159, 0.6686], ["Si", 0.8848, 0.1704, 0.6661], ["O", 0.206, 0.6402, 0.9196], ["O", 0.9973, 0.2574, 0.9569], ["O", 0.2, 0.0524, 0.7602], ["O", 0.4505, 0.9933, 0.9107], ["Si", 0.3884, 0.3096, 0.7998], ["O", 0.7417, 0.9252, 0.6158], ["Si", 0.3386, 0.0769, 0.919], ["O", 0.278, 0.387, 0.9675], ["Si", 0.1055, 0.0738, 0.8745], ["O", 0.5538, 0.0791, 0.6209], ["Si", 0.5738, 0.9267, 0.9046], ["O", 0.8508, 0.3839, 0.76], ["O", 0.8531, 0.5906, 0.8648], ["O", 0.6571, 0.6007, 0.9845], ["O", 0.3265, 0.0661, 0.6247], ["O", 0.7002, 0.654, 0.635], ["O", 0.6855, 0.4218, 0.6275], ["Zr", 0.8923, 0.7377, 0.8386], ["O", 0.5957, 0.5923, 0.8424], ["O", 0.0477, 0.4769, 0.9424], ["O", 0.548, 0.7471, 0.7193], ["O", 0.277, 0.7018, 0.802], ["O", 0.9515, 0.7246, 0.4933], ["O", 0.3989, 0.3755, 0.5198], ["Si", 0.3926, 0.3499, 0.94], ["O", 0.7272, 0.7561, 0.4723], ["Si", 0.8306, 0.4078, 0.4915], ["O", 0.5508, 0.5412, 0.6799], ["O", 0.176, 0.7949, 0.4654], ["O", 0.5793, 0.2656, 0.5542], ["Si", 0.8722, 0.4189, 0.7132], ["O", 0.768, 0.3906, 0.8358], ["O", 0.3696, 0.6829, 0.5207], ["Si", 0.933, 0.9406, 0.7201], ["O", 0.5928, 0.5306, 0.5521], ["O", 0.1266, 0.6766, 0.7344], ["Zr", 0.6786, 0.7771, 0.5933], ["O", 0.0717, 0.0227, 0.4771], ["O", 0.9844, 0.9793, 0.7633], ["O", 0.4239, 0.4536, 0.9097], ["O", 0.904, 0.8962, 0.9696], ["Si", 0.4749, 0.656, 0.6923], ["O", 0.9793, 0.5127, 0.7158], ["O", 0.1133, 0.4993, 0.7781], ["O", 0.2794, 0.2691, 0.8271], ["O", 0.6421, 0.4615, 0.7754], ["O", 0.5287, 0.8557, 0.5801], ["Si", 0.9413, 0.3835, 0.9438], ["O", 0.4543, 0.5968, 0.7867], ["O", 0.3921, 0.1368, 0.5427], ["O", 0.903, 0.0618, 0.6969], ["O", 0.3534, 0.6087, 0.7116], ["O", 0.6907, 0.2327, 0.7838], ["Si", 0.619, 0.8478, 0.8391], ["O", 0.4802, 0.6998, 0.9491], ["O", 0.5942, 0.1181, 0.4466], ["Si", 0.0775, 0.0686, 0.785], ["O", 0.2442, 0.0566, 0.8843], ["O", 0.8794, 0.381, 0.9009], ["Zr", 0.2783, 0.5583, 0.7604], ["Si", 0.2983, 0.6652, 0.6345], ["O", 0.1593, 0.0797, 0.6811], ["Si", 0.9047, 0.9482, 0.921], ["Si", 0.092, 0.7016, 0.4896], ["Zr", 0.6466, 0.8858, 0.734], ["O", 0.6272, 0.1421, 0.9805], ["O", 0.3831, 0.9231, 0.4461], ["O", 0.0475, 0.2073, 0.7874], ["Si", 0.0222, 0.5886, 0.7548], ["O", 0.305, 0.5212, 0.6294], ["O", 0.0066, 0.7019, 0.9528], ["Zr", 0.1168, 0.322, 0.8285], ["O", 0.1831, 0.7085, 0.6595], ["Si", 0.1081, 0.6021, 0.9507], ["Zr", 0.1934, 0.6394, 0.8603], ["Zr", 0.5307, 0.5933, 0.9015], ["Zr", 0.2098, 0.0665, 0.5122], ["O", 0.978, 0.1642, 0.6303], ["Si", 0.1424, 0.779, 0.6994], ["O", 0.3358, 0.395, 0.7651], ["O", 0.7763, 0.7202, 0.5476], ["O", 0.8009, 0.5484, 0.49], ["O", 0.188, 0.3164, 0.6277], ["O", 0.144, 0.4784, 0.8554], ["Zr", 0.4627, 0.5367, 0.5137], ["O", 0.4978, 0.819, 0.8126], ["O", 0.9331, 0.6593, 0.7824], ["O", 0.9484, 0.3911, 0.4643], ["O", 0.2494, 0.1975, 0.4737], ["O", 0.478, 0.3938, 0.8257], ["O", 0.2893, 0.7343, 0.5925], ["Zr", 0.4228, 0.9981, 0.5828], ["O", 0.3707, 0.2165, 0.9234], ["O", 0.4235, 0.716, 0.6513], ["Si", 0.5497, 0.506, 0.8084], ["O", 0.163, 0.5994, 0.9961], ["O", 0.8455, 0.4177, 0.9784], ["O", 0.7295, 0.3204, 0.4725], ["O", 0.8162, 0.0582, 0.9339], ["O", 0.8335, 0.3775, 0.5388], ["O", 0.5379, 0.5516, 0.4613], ["O", 0.3868, 0.6647, 0.8637], ["O", 0.0618, 0.7423, 0.8508], ["O", 0.8643, 0.8572, 0.8872], ["O", 0.6386, 0.9192, 0.9476], ["O", 0.8913, 0.2989, 0.6878], ["O", 0.6785, 0.4956, 0.9056], ["Zr", 0.1497, 0.148, 0.6245], ["O", 0.7685, 0.4976, 0.6944], ["O", 0.2824, 0.0231, 0.96], ["Si", 0.4138, 0.7052, 0.818], ["O", 0.8808, 0.9031, 0.439], ["O", 0.6239, 0.9777, 0.8613], ["Si", 0.7402, 0.3641, 0.7893], ["O", 0.2958, 0.9082, 0.541], ["O", 0.4604, 0.1978, 0.7839], ["O", 0.1445, 0.7159, 0.5344], ["O", 0.1483, 0.1121, 0.5626], ["O", 0.1075, 0.5753, 0.4668], ["Si", 0.7891, 0.4679, 0.8767], ["Si", 0.5832, 0.1631, 0.7621], ["O", 0.0759, 0.2133, 0.8725], ["O", 0.5749, 0.2026, 0.7152], ["O", 0.3942, 0.3269, 0.5936], ["O", 0.0845, 0.0158, 0.8306], ["Si", 0.4368, 0.2736, 0.551], ["O", 0.6273, 0.9754, 0.683], ["O", 0.5019, 0.3444, 0.9717], ["Zr", 0.6845, 0.3928, 0.5703], ["Zr", 0.4614, 0.16, 0.673], ["Si", 0.8151, 0.6865, 0.5028], ["O", 0.7545, 0.1471, 0.6467], ["O", 0.3713, 0.3907, 0.4384], ["O", 0.7306, 0.8112, 0.8132]]}, "structure_after_r2scan": {"lattice_angstrom": [[11.361, 0.0, 0.0], [0.0, 11.361, 0.0], [0.0, 0.0, 33.351]], "sites_fractional": [["Ge", 0.9946, 0.9876, 0.4284], ["Ge", 0.2701, 0.2618, 0.4284], ["Ge", 0.004, 0.4815, 0.4306], ["Ge", 0.2722, 0.8039, 0.4241], ["Ge", 0.4918, 0.0023, 0.419], ["Ge", 0.6931, 0.2179, 0.4295], ["Ge", 0.4728, 0.4817, 0.4176], ["Ge", 0.7736, 0.7812, 0.4232], ["Ge", 0.1252, 0.3666, 0.3853], ["Ge", 0.3712, 0.1329, 0.3802], ["Ge", 0.125, 0.8882, 0.3796], ["Ge", 0.3675, 0.6376, 0.384], ["Ge", 0.6191, 0.3676, 0.3814], ["Ge", 0.8688, 0.1304, 0.3907], ["Ge", 0.6246, 0.8744, 0.3815], ["Ge", 0.8799, 0.6205, 0.3882], ["Ge", 0.9944, 0.248, 0.343], ["Ge", 0.2511, 0.0059, 0.3385], ["Ge", 0.001, 0.7466, 0.3422], ["Ge", 0.2454, 0.5012, 0.3426], ["Ge", 0.4988, 0.2496, 0.3381], ["Ge", 0.7535, 0.0052, 0.3424], ["Ge", 0.4991, 0.7492, 0.3404], ["Ge", 0.7522, 0.5001, 0.3429], ["Ge", 0.125, 0.125, 0.2981], ["Ge", 0.375, 0.375, 0.2981], ["Ge", 0.125, 0.625, 0.2981], ["Ge", 0.375, 0.875, 0.2981], ["Ge", 0.625, 0.125, 0.2981], ["Ge", 0.875, 0.375, 0.2981], ["Ge", 0.625, 0.625, 0.2981], ["Ge", 0.875, 0.875, 0.2981], ["Ge", 0.0, 0.0, 0.2555], ["Ge", 0.25, 0.25, 0.2555], ["Ge", 0.0, 0.5, 0.2555], ["Ge", 0.25, 0.75, 0.2555], ["Ge", 0.5, 0.0, 0.2555], ["Ge", 0.75, 0.25, 0.2555], ["Ge", 0.5, 0.5, 0.2555], ["Ge", 0.75, 0.75, 0.2555], ["Ge", 0.125, 0.375, 0.2129], ["Ge", 0.375, 0.125, 0.2129], ["Ge", 0.125, 0.875, 0.2129], ["Ge", 0.375, 0.625, 0.2129], ["Ge", 0.625, 0.375, 0.2129], ["Ge", 0.875, 0.125, 0.2129], ["Ge", 0.625, 0.875, 0.2129], ["Ge", 0.875, 0.625, 0.2129], ["Ge", 0.0, 0.25, 0.1703], ["Ge", 0.25, 0.0, 0.1703], ["Ge", 0.0, 0.75, 0.1703], ["Ge", 0.25, 0.5, 0.1703], ["Ge", 0.5, 0.25, 0.1703], ["Ge", 0.75, 0.0, 0.1703], ["Ge", 0.5, 0.75, 0.1703], ["Ge", 0.75, 0.5, 0.1703], ["Ge", 0.125, 0.125, 0.1277], ["Ge", 0.375, 0.375, 0.1277], ["Ge", 0.125, 0.625, 0.1277], ["Ge", 0.375, 0.875, 0.1277], ["Ge", 0.625, 0.125, 0.1277], ["Ge", 0.875, 0.375, 0.1277], ["Ge", 0.625, 0.625, 0.1277], ["Ge", 0.875, 0.875, 0.1277], ["Ge", 0.0039, 0.9902, 0.0845], ["Ge", 0.2528, 0.2479, 0.0881], ["Ge", 0.9994, 0.5022, 0.0853], ["Ge", 0.2559, 0.7442, 0.082], ["Ge", 0.5007, 0.9952, 0.082], ["Ge", 0.7636, 0.2379, 0.0862], ["Ge", 0.5055, 0.4936, 0.0876], ["Ge", 0.7481, 0.7559, 0.084], ["Ge", 0.1132, 0.3557, 0.0475], ["Ge", 0.3739, 0.1301, 0.0428], ["Ge", 0.1331, 0.8749, 0.0381], ["Ge", 0.3849, 0.6062, 0.0418], ["Ge", 0.639, 0.3707, 0.0496], ["Ge", 0.8678, 0.0993, 0.0404], ["Ge", 0.6226, 0.868, 0.034], ["Ge", 0.8834, 0.6414, 0.0436], ["Ge", 0.0309, 0.1962, 0.0041], ["Ge", 0.2086, 0.0528, 0.0035], ["Ge", 0.9838, 0.7795, 0.9929], ["Ge", 0.2466, 0.4707, 0.0083], ["Ge", 0.5302, 0.2406, 0.0066], ["Ge", 0.6706, 0.9972, 0.9741], ["Ge", 0.532, 0.6921, 0.9956], ["Ge", 0.7551, 0.5061, 0.0096], ["O", 0.5562, 0.79, 0.8826], ["O", 0.2206, 0.8357, 0.7074], ["Si", 0.6664, 0.9996, 0.6376], ["Si", 0.3007, 0.3479, 0.6234], ["Si", 0.2613, 0.7331, 0.5457], ["O", 0.9937, 0.8222, 0.6944], ["O", 0.7888, 0.8491, 0.7279], ["Si", 0.6448, 0.5014, 0.6592], ["O", 0.3632, 0.0197, 0.7035], ["Si", 0.228, 0.9799, 0.7107], ["O", 0.964, 0.0309, 0.8963], ["O", 0.5827, 0.005, 0.7641], ["O", 0.3889, 0.2804, 0.654], ["Si", 0.8669, 0.1457, 0.6628], ["O", 0.183, 0.6283, 0.9159], ["O", 0.9856, 0.2454, 0.9563], ["O", 0.1927, 0.0139, 0.7562], ["O", 0.3919, 0.9853, 0.8924], ["Si", 0.367, 0.2875, 0.8014], ["O", 0.7313, 0.8931, 0.6148], ["Si", 0.3027, 0.0772, 0.9143], ["O", 0.2719, 0.3736, 0.9675], ["Si", 0.0592, 0.0927, 0.8674], ["O", 0.5429, 0.0445, 0.6159], ["Si", 0.5223, 0.9302, 0.8971], ["O", 0.8288, 0.3586, 0.7589], ["O", 0.841, 0.5641, 0.8652], ["O", 0.6558, 0.6, 0.9841], ["O", 0.3157, 0.0376, 0.6202], ["O", 0.6747, 0.6239, 0.6351], ["O", 0.6548, 0.3958, 0.6266], ["Zr", 0.8716, 0.7146, 0.8389], ["O", 0.5775, 0.5791, 0.8401], ["O", 0.033, 0.4598, 0.9339], ["O", 0.5193, 0.7253, 0.718], ["O", 0.2635, 0.7054, 0.7976], ["O", 0.9399, 0.7092, 0.4896], ["O", 0.4213, 0.3304, 0.5078], ["Si", 0.3813, 0.3405, 0.9372], ["O", 0.7182, 0.744, 0.4709], ["Si", 0.8188, 0.3924, 0.4906], ["O", 0.5176, 0.5165, 0.6797], ["O", 0.1646, 0.7752, 0.4619], ["O", 0.5634, 0.2314, 0.5596], ["Si", 0.8422, 0.3914, 0.7115], ["O", 0.7433, 0.371, 0.8355], ["O", 0.3524, 0.6456, 0.5232], ["Si", 0.9104, 0.9177, 0.7183], ["O", 0.5825, 0.4949, 0.5502], ["O", 0.0951, 0.6508, 0.7354], ["Zr", 0.666, 0.7452, 0.5925], ["O", 0.0657, 0.0053, 0.4745], ["O", 0.9697, 0.968, 0.7587], ["O", 0.4034, 0.4477, 0.907], ["O", 0.9434, 0.902, 0.9636], ["Si", 0.4412, 0.629, 0.6943], ["O", 0.9397, 0.4963, 0.7108], ["O", 0.0712, 0.4624, 0.771], ["O", 0.2658, 0.239, 0.8305], ["O", 0.6225, 0.4451, 0.7745], ["O", 0.5157, 0.8198, 0.5791], ["Si", 0.9259, 0.3696, 0.9428], ["O", 0.4287, 0.5757, 0.7868], ["O", 0.3817, 0.1056, 0.5383], ["O", 0.8792, 0.0319, 0.6914], ["O", 0.3252, 0.5778, 0.7164], ["O", 0.6658, 0.2145, 0.7825], ["Si", 0.602, 0.8418, 0.8373], ["O", 0.4693, 0.685, 0.9485], ["O", 0.5882, 0.1069, 0.445], ["Si", 0.0714, 0.0525, 0.7784], ["O", 0.1824, 0.0791, 0.8908], ["O", 0.8467, 0.3571, 0.9035], ["Zr", 0.241, 0.5408, 0.766], ["Si", 0.2676, 0.6335, 0.6339], ["O", 0.145, 0.041, 0.6771], ["Si", 0.8837, 0.9341, 0.9187], ["Si", 0.0801, 0.6838, 0.4868], ["Zr", 0.6191, 0.8657, 0.732], ["O", 0.6403, 0.143, 0.9893], ["O", 0.3738, 0.9147, 0.445], ["O", 0.0589, 0.1936, 0.7742], ["Si", 0.9844, 0.5619, 0.7516], ["O", 0.2833, 0.4913, 0.6266], ["O", 0.9819, 0.6777, 0.9532], ["Zr", 0.1162, 0.3169, 0.8132], ["O", 0.1488, 0.6681, 0.6589], ["Si", 0.0879, 0.5841, 0.9473], ["Zr", 0.1853, 0.6438, 0.8571], ["Zr", 0.511, 0.5849, 0.8991], ["Zr", 0.2045, 0.045, 0.5096], ["O", 0.9645, 0.1421, 0.6282], ["Si", 0.1142, 0.746, 0.6982], ["O", 0.2884, 0.3685, 0.7704], ["O", 0.7663, 0.6958, 0.546], ["O", 0.7904, 0.5325, 0.4872], ["O", 0.1753, 0.282, 0.6268], ["O", 0.1852, 0.4894, 0.833], ["Zr", 0.4514, 0.5026, 0.5125], ["O", 0.4919, 0.804, 0.8063], ["O", 0.8999, 0.6306, 0.7813], ["O", 0.9325, 0.3734, 0.4611], ["O", 0.2391, 0.184, 0.4721], ["O", 0.4606, 0.3743, 0.824], ["O", 0.2613, 0.7095, 0.593], ["Zr", 0.4117, 0.9657, 0.5795], ["O", 0.3574, 0.209, 0.9195], ["O", 0.3863, 0.6875, 0.6537], ["Si", 0.5292, 0.4892, 0.8074], ["O", 0.1473, 0.5814, 0.9918], ["O", 0.8465, 0.4157, 0.9803], ["O", 0.7152, 0.3054, 0.4729], ["O", 0.7723, 0.0126, 0.9356], ["O", 0.8233, 0.3613, 0.5377], ["O", 0.5293, 0.5406, 0.4623], ["O", 0.3733, 0.6678, 0.8605], ["O", 0.0428, 0.7289, 0.8438], ["O", 0.8518, 0.8268, 0.8895], ["O", 0.5528, 0.9453, 0.9439], ["O", 0.8676, 0.2721, 0.6859], ["O", 0.655, 0.4847, 0.904], ["Zr", 0.1354, 0.1156, 0.622], ["O", 0.7295, 0.4604, 0.6947], ["O", 0.2785, 0.0176, 0.9582], ["Si", 0.3996, 0.6969, 0.8135], ["O", 0.8725, 0.8943, 0.4363], ["O", 0.5935, 0.9757, 0.8565], ["Si", 0.7176, 0.3451, 0.7888], ["O", 0.2857, 0.877, 0.5389], ["O", 0.4365, 0.1827, 0.7797], ["O", 0.1292, 0.6951, 0.5317], ["O", 0.1376, 0.0839, 0.5594], ["O", 0.0963, 0.5558, 0.4655], ["Si", 0.767, 0.4469, 0.8768], ["Si", 0.5606, 0.1453, 0.7596], ["O", 0.0348, 0.2304, 0.8572], ["O", 0.5544, 0.1803, 0.7123], ["O", 0.3508, 0.3188, 0.5782], ["O", 0.0697, 0.0186, 0.8257], ["Si", 0.4269, 0.2431, 0.5457], ["O", 0.6096, 0.9573, 0.6801], ["O", 0.498, 0.3316, 0.9657], ["Zr", 0.6731, 0.3598, 0.5705], ["Zr", 0.4533, 0.1229, 0.6686], ["Si", 0.8045, 0.6696, 0.5006], ["O", 0.7392, 0.1225, 0.6407], ["O", 0.3528, 0.3943, 0.4358], ["O", 0.7198, 0.802, 0.816]]}, "definitions": "The barrier for holes is the channel's valence edge less the insulator's, and that for electrons is the insulator's conduction edge less the channel's. By our own rule, the glass's valence edge passes over one filled level for every 20 anions, which in oxides usually puts it 0.2 to 0.7 eV under the highest, and with nitrogen can put it further. Its conduction edge passes over up to as many empty levels that are spread over fewer than ten atoms.", "run_times": ["r²SCAN and HSE06 on the channel's crystal in our DFT code (8 atoms): 44 s on 16 vCPUs (Intel Xeon).", "melt, quench and vibrations of the glass with PET-MAD, 6 runs (111 atoms): 1,100 to 2,789 s each on 4 vCPUs (AMD EPYC, Intel Xeon).", "r²SCAN relaxation of the glass in our DFT code, 6 runs (111 atoms): 137 to 367 s each on 16 vCPUs (AMD EPYC, Intel Xeon).", "levels of the glass in our DFT code, once with HSE06 and twice with dielectric-dependent PBE0, 6 runs (111 atoms): 236 to 490 s each on 16 vCPUs (AMD EPYC, Intel Xeon).", "melt and quench of the insulator on the channel with PET-MAD, 10 runs (236 atoms): 626 to 1,889 s each on 16 vCPUs (AMD EPYC, Intel Xeon).", "r²SCAN relaxation of the stack in our DFT code, 10 runs (236 atoms): 250 to 776 s each on 16 vCPUs (AMD EPYC, Intel Xeon)."]}